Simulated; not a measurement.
{"formula": "Ti9C2N4", "space_group": "P-3c1", "property": "optical response and colour of a metal", "method": {"name": "r²SCAN", "program": "dft", "known_error": "In our tests on 21 metals, its reflectance near 633 nm missed the measured one by 4 percentage points in the median, but by 19 to 28 in copper, TiN and AuAl₂, and in an earlier test by 38 in VN."}, "notes": ["The spectrum is that of independent particles, without local fields or spin–orbit coupling. The free electrons' damping isn't calculated, but taken as 0.1 eV. The transitions between bands are smeared by 0.1 eV, and their lifetimes, which would smooth peaks and dips, are left out.", "A reflectance is a flat surface's at normal incidence, and the colour is that of its mirror reflection in daylight. They and ε are means over polarisations. The film is free-standing and has that mean ε, and the sunlight is AM1.5G. The sphere is far smaller than the wavelength, and a value for a range is a mean over photon energy.", "The lowest plasmon is taken as the first energy at which ε₁ rises through zero with an ε₂ under 2, or under 5 if that zero is sharp. The strongest peak of energy loss can lie far higher. Over 8 eV ε₁ often grazes zero, so the plasmon can be many eV wide, and another zero could have counted. Its energy hasn't been tested against measurement."], "structure": {"cell": {"a": 5.211, "c": 14.526}, "sites": [["Ti", "6f", 0.3257, 0, 0.25], ["Ti", "12g", 0.0112, 0.3493, 0.5839], ["C", "4c", 0, 0, 0.1584], ["N", "4d", "1/3", "2/3", 0.1735], ["N", "4d", "1/3", "2/3", 0.4927]], "relaxed_in": "r²SCAN", "starting_structure": "a calculated one from the Alexandria database"}, "values": {"unscreened_plasma_energy_of_free_electrons_eV": 2.66, "polarisation_of_plasmon_and_onset": "none, as they are those of the mean ε", "lowest_plasmon_eV": 14.09, "interband_onset_eV": null, "reflectance_percent": {"450 nm": 44, "550 nm": 48, "633 nm": 51, "650 nm": 51}, "permittivity_at_633_nm": {"ε1": 2.3, "ε2": 19}, "interband_ε2": {"0.5 eV": 54, "0.75 eV": 36, "1 eV": 32, "1.25 eV": 22, "1.5 eV": 17, "2 eV": 19, "3 eV": 13, "5 eV": 8.7}, "colour_CIELAB": {"L*": 75, "a*": 2, "b*": 5, "C*": 5}, "sunlight_absorbed_by_an_opaque_piece_percent": 48, "daylight_through_a_10_nm_film_percent": 28, "width_of_hyperbolic_range_eV": 0.0, "absorption_of_a_small_sphere_in_water_um2_per_um3": {"400 to 700 nm": 15, "700 to 1350 nm": 6.2}, "mean_interband_ε2_from_800_to_2500_nm": 30}, "ground_state": {"method": "r²SCAN", "program": "dft", "energy_above_hull_meV_per_atom": 104, "magnetic_order": "none"}, "notes_on_the_results": {"notes": ["The free electrons' plasma energy is 2.66 eV (2.7 across c and 2.6 along c). The mean ε₁ first rises through zero at 1.36 eV, but with an ε₂ of 19 that is too damped to count as a plasmon. The lowest zero that is sharp, or has little loss, is the plasmon at 14.09 eV.", "Up to 8 eV, the mean ε₂ of the transitions between bands has a local peak of 11 at 5.3 eV. It is already over 1 at 0.3 eV, the lowest energy that is looked at, so no onset is given. A clear window, in which it stays under 1 just above the plasmon, is looked for only where the plasmon lies under 5 eV.", "At 633 nm, depending on the polarisation, it reflects 49% across c and 55% along c, a contrast of 7 points by the unrounded values.", "The absorption of a small sphere of it in water has no strong, clear peak between 0.5 and 5 eV, but rises to 42 μm² per μm³ by 5 eV. The sphere's plasmon needs ε₁ near −3.5 and a small ε₂.", "From 2.78 eV to 3.49 eV, ε₁ is negative for one polarisation and positive for another, and that is the widest of several such stretches. But to count as hyperbolic it has to be larger in size than ε₂ in both, and no such range is 0.05 eV wide. Within that stretch it comes nearest at 2.96 eV, where ε is 3.6 + 14i across c and −2.2 + 13i along c."]}, "run_times": {"this_property": ["r²SCAN single point with independent-particle optics (30 atoms, 225 k-points, 339 bands, k·p interpolation between the k-points): 75 s on 16 vCPUs (AMD EPYC)."]}}